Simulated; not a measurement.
{"formula": "BaB2Se4", "space_group": "Cccm", "property": "point defect", "of": {"defect": "Se on B's site"}, "method": {"name": "HSE06 supercell at one k-point, with the atoms held where r²SCAN+rVV10 left them after a search in PBEsol, and corrected for its size", "program": "VASP 6.6.1, with our DFT code for the band gap and the permittivities, and pydefect 0.10.1 for the correction"}, "notes": ["Charges from +3 to −3 were calculated, in a supercell of 56 atoms whose images lie 11.1 Å apart. There, at one mean-value k-point, away from Γ, VASP relaxed 25 defect structures with PBEsol, and then, with r²SCAN+rVV10, the best at each charge that the defect held. A relaxation stops, often at its first step in the second functional, once it is predicted to gain under 4 meV more in the first or 8 meV in the second, and that gain is counted. One that runs out of steps may have up to 50 meV left. The size correction (after Kumagai and Oba) uses a static permittivity of 7.5 to 9.9 by axis.", "Only the nearest neighbours are listed, so longer bonds may be left out.", "The remaining notes are on the crystal's structure and ground state.", "The crystal lies 16 meV per atom above another structure of this formula, one built by analogy with a form of BaB₂S₄, in space group Cc.", "The gap in r²SCAN+rVV10 is typically 20 to 30% too narrow, by our tests."], "caution": "Some of these results are doubtful; see the notes after them.", "structure": {"cell": {"a": 5.542, "b": 11.079, "c": 11.089}, "sites": [["Ba", "4a", 0, 0, 0.25], ["B", "8l", 0.0002, 0.2517, 0], ["Se", "8k", 0.25, 0.25, 0.1393], ["Se", "8l", 0.2495, 0.8894, 0]], "relaxed_in": "r²SCAN+rVV10", "starting_structure": "a calculated one, made by putting other elements into a structure from the Materials Project or the Crystallography Open Database and relaxing it with the learned potential PET-OMat"}, "values": {"host_band_gap_eV": 2.54, "stable_charges": null, "transition_levels": [{"charges": "+3/+1", "above_valence_band_eV": null, "below_conduction_band_eV": null}, {"charges": "+1/0", "above_valence_band_eV": null, "below_conduction_band_eV": null}, {"charges": "0/-1", "above_valence_band_eV": null, "below_conduction_band_eV": null}, {"charges": "-1/-2", "above_valence_band_eV": null, "below_conduction_band_eV": null}, {"charges": "-2/-3", "above_valence_band_eV": null, "below_conduction_band_eV": null}]}, "ground_state": {"method": "r²SCAN+rVV10", "program": "our DFT code", "energy_above_hull_meV_per_atom": 16, "magnetic_order": "none"}, "notes_on_the_results": {"notes": ["VASP then ran HSE06 on seven of the defect's structures and on the perfect cell, with the atoms held. Those are the states that were stable in r²SCAN or might become so, and the hybrid hasn't tested any other charge. The valence-band top is the perfect cell's highest level, moved by r²SCAN's step from its k-point to the true top, and the gap of 2.5 eV is HSE06's by our DFT code.", "As the Fermi level rises through the gap, the defect's charge seems to go from +3 to +1, then 0, then −1, then −2, then −3. (+3/+1) isn't settled: at a charge of +2, its electron might trap itself in so polar a crystal, and no distortion that would trap it was calculated. Whatever that state's energy, the charges +3 and +1 cross 0.36 eV above the valence-band top and 2.18 eV below the conduction-band bottom. The charge of +1 may not be stable at all, since the state at a charge of +2 may lie lower. (+1/0) isn't settled, and came out 0.69 eV above the valence-band top and 1.85 eV below the conduction-band bottom. (0/−1) isn't settled, and came out 0.75 eV above the valence-band top and 1.79 eV below the conduction-band bottom. (−1/−2) isn't settled, and came out 2.16 eV above the valence-band top and 0.38 eV below the conduction-band bottom. (−2/−3) isn't settled, and came out 2.34 eV above the valence-band top and 0.20 eV below the conduction-band bottom.", "Counting from the valence-band top, the study from r²SCAN+rVV10's energies, in the same gap, has (+3/+1) unsettled at 0.21 eV; (+1/0) unsettled at 0.40 eV; (0/−1) at 0.97 eV; (−1/−2) at 1.98 eV; (−2/−3) at 2.27 eV. That study's energy at a charge of 0 isn't plain r²SCAN's, whose self-interaction tends to spread a carrier. The trapped hole's energy is taken from its orbital, as calculated in the same structure without that carrier. Not all of that study's levels are settled.", "At a charge of +3, it has 4 Se at 2.32 to 2.79 Å, where B had 4 Se at 2.07 Å, and lies 0.3 Å off the site, and 2 Se atoms have moved 0.7 to 0.9 Å away from the defect's site, and two Se have formed a bond of 2.44 Å. At a charge of +1, it has 4 Se at 2.47 to 2.53 Å and 2 B at 2.91 to 2.98 Å, where B had 4 Se at 2.07 Å and 2 B at 2.77 Å. At a charge of 0, with one unpaired electron and 57% of the atoms' spin on one Se, it has 3 Se at 2.41 to 2.68 Å, where B had 4 Se at 2.07 Å (of which 1 Se is now 3.26 Å away), and lies 1.1 Å off the site, and one Se atom has moved 1.3 Å away from the defect's site. At a charge of −1, it has 3 Se at 2.41 to 2.75 Å, where B had 4 Se at 2.07 Å (of which 1 Se is now 3.53 Å away), and lies 1.2 Å off the site, and one Se atom has moved 1.4 Å away from the defect's site. At a charge of −2, with one unpaired electron and 85% of the atoms' spin on two Se, it has 3 Se at 2.44 to 2.96 Å, where B had 4 Se at 2.07 Å (of which 1 Se is now 3.66 Å away), and lies 1.5 Å off the site, and one Se atom has moved 1.3 Å away from the defect's site.", "With self-interaction taken out, the study in r²SCAN traps a hole 0.97 eV from the valence-band top, at a charge of 0. Methods can differ by half an eV or more on such a carrier, even on one structure.", "That near the conduction-band bottom, and at so high a charge, (−2/−3) may not lie in the gap at all, given the error of the correction for the cell's size.", "HSE06 often makes so wide a gap too narrow, by a few tenths of an eV or, in the widest, by over 2 eV, so levels may lie further from one edge or both than is given, and one just inside the true gap may be missed."], "on_the_method": {"known_error": "This sort of defect wasn't checked systematically, but donors' levels deeper than 0.1 eV were 0.3 eV from measured ones on average, and anion vacancies' 0.5 eV."}}, "run_times": {"this_property": ["Our DFT code, r²SCAN single point, 2 runs (14 atoms): 9 s (24 k-points) and 20 s (144 k-points) on 4 vCPUs (AMD EPYC).", "Our DFT code, r²SCAN single point with band energies (14 atoms, 24 k-points, bands at 56 k-points): 12 s on 16 vCPUs (AMD EPYC).", "Our DFT code, r²SCAN single point with band energies, 2 runs (14 atoms): 12 s (81 k-points, bands at 4 k-points) and 13 s (24 k-points, bands at 8 k-points) on 4 vCPUs.", "Our DFT code, HSE06 single point with band energies (14 atoms, 24 k-points, bands at 1 k-point): 96 s on 16 vCPUs (Intel Xeon).", "Our DFT code, r²SCAN DFPT Γ-point phonons, permittivity and Born charges with their ground state (14 atoms, 48 k-points, further k-points of its own for the field's response): 2.6 min on 16 vCPUs (Intel Xeon).", "pydefect, finite-size charge corrections, 38 runs: 2 to 5 s each on 4 vCPUs (AMD EPYC), summing to 90 s.", "Its runs, timed or not, include those on the perfect crystal, and the semilocal search for the defect's structures."]}}